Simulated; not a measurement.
{"formula": "Na3FeF6", "space_group": "P2_1/c", "property": "lattice thermal conductivity", "of": {"temperature_K": 300}, "method": {"name": "the phonons' Boltzmann equation with three-phonon, four-phonon and isotope scattering but none by spins, and wave-like tunnelling between branches, on forces from r²SCAN+U", "program": "The DFT code, phono3py 4.13 and FourPhonon 1.3, with our own scripts for the force constants", "known_error": "In our tests near 300 K, some in PBEsol, crystals that were too anharmonic for this method or had imaginary modes came out at 0.3 to 4 times the measured value."}, "notes": ["The forces are those of the antiferromagnetic state that was calculated, at 0 K. Heat that the spins carry is left out, and so is their scattering of phonons. That scattering would lower the lattice's part, above all where the spins are disordered. In our test at 300 K, MnF₂, MnO and MnTe, and NiO and Fe₂O₃ with a U, came out at 0.7 to 1.4 times their measured conductivities, but Cr₂O₃ at 3.4 times.", "An element's sites are numbered in the order in which the structure lists them.", "Wavevectors q are in the reciprocal axes of the conventional cell.", "The remaining notes are on the crystal's structure and ground state.", "In our tests on five chlorides and bromides, the gap in r²SCAN with a U was up to 1.5 eV too narrow. We have tested no fluoride, whose gap may be several eV too narrow.", "r²SCAN+U can choose the wrong magnetic order, or give one to a crystal that really has none."], "caution": "Some of these results are doubtful; see the notes after them.", "structure": {"cell": {"a": 5.453, "b": 5.727, "c": 9.543, "beta": 124.14}, "sites": [["Na", "2a", 0, 0, 0], ["Na", "4e", 0.2237, 0.0622, 0.7437], ["Fe", "2d", 0.5, 0, 0.5], ["F", "4e", 0.1565, 0.1786, 0.4459], ["F", "4e", 0.2562, 0.7193, 0.4252], ["F", "4e", 0.3945, 0.0589, 0.2717]], "relaxed_in": "r²SCAN+U (U = 2.5 eV on Fe)", "starting_structure": "a measured one from the Crystallography Open Database"}, "values": {"conductivity_W_per_m_K": null}, "ground_state": {"method": "r²SCAN+U", "program": "dft", "energy_above_hull_meV_per_atom": 0, "magnetic_order": "antiferromagnetic", "kind_of_order_is_decided_in_this_method": false}, "notes_on_the_results": {"notes": ["The conductivity isn't settled, since at 300 K the calculated widths of its phonons are on average 13.3% of their frequencies, and we trust this perturbation theory only up to 8%. Without four-phonon scattering, whose calculated rates are unsure once they are so high, the mean width would be 7.4%. The fitted force constants give no imaginary phonon.", "The solution itself came to 1.14 W/(m K), as a mean over directions. That and the figures below may be far off, and count as no values. In our tests, crystals that were too anharmonic mostly came out at 0.4 to 0.9 times their measured conductivities, but CuI at 4 times. The force constants were fitted to the forces in 70 randomly displaced supercells, with Born charges found by perturbation theory with PBEsol+U, on the crystal as relaxed in that, with a U of 3.5 eV on Fe.", "By direction, the solution came to 1.11 W/(m K) along a, 1.17 along b and 1.13 along c.", "The heat capacity is 2.92 MJ/(m³ K). In displacements as large as classical thermal motion's, the cubic forces are 24% of the harmonic ones. The strongest bonds set that figure, which says little of a loosely held atom. Over all the modes, most of which carry little heat, the phonons' widths are on average 13.3% of their frequencies, and would be 7.4% without four-phonon scattering. Four-phonon collisions make 33% of the scattering of those that carry the heat.", "Half of the heat is carried by phonons below 52 cm⁻¹, and nine tenths below 302, in a spectrum that reaches 566 and whose widest gap runs from 345 to 378. Half is carried by free paths of over 2.1 nm, in modes that hold 0.76% of the heat capacity. Half is carried by phonons that are faster than 2.4 km/s, and half by those that live longer than 0.90 ps. These medians follow whichever modes still carry the heat, so more scattering can raise them.", "By frequency, in steps of 50 cm⁻¹ from zero, the shares of the heat are 49, 13, 9, 8, 7, 4, 2, 0, 1 and 3%, with 3% above 500. By branch, counted from the lowest at each wavevector, the first 6 carry 23, 26, 8, 1, 1 and 1%, and the other 54 together 40%.", "These are the 8 modes with the largest shares of the heat on this mesh of 315 wavevectors, each with its number of equivalent wavevectors, its frequency, speed and lifetime, and their joint share: branch 1 at q = (0, 1/7, 0), ×2, 24 cm⁻¹, 2.8 km/s, 10 ps, 3.8%; branch 1 at q = (1/9, 0, −1/5), ×2, 21 cm⁻¹, 2.8 km/s, 12 ps, 3.7%; branch 2 at q = (1/9, 1/7, −1/5), ×4, 33 cm⁻¹, 2.7 km/s, 6.0 ps, 3.3%; branch 1 at q = (0, 0, 1/5), ×2, 22 cm⁻¹, 2.8 km/s, 9.2 ps, 2.9%; branch 2 at q = (0, 1/7, 1/5), ×4, 37 cm⁻¹, 2.9 km/s, 4.8 ps, 2.9%; branch 2 at q = (1/9, 0, 0), ×2, 24 cm⁻¹, 3.0 km/s, 7.5 ps, 2.7%; branch 2 at q = (0, 0, 1/5), ×2, 25 cm⁻¹, 2.9 km/s, 7.0 ps, 2.4%; branch 1 at q = (1/9, 1/7, 0), ×4, 33 cm⁻¹, 2.8 km/s, 4.1 ps, 2.3%. The modes nearest Γ also stand for the longer waves that the mesh misses, so their shares, and those of the lowest frequencies, depend on the mesh. The four-phonon rates are sampled at random, so the lifetime and share of a mode that is scattered mostly that way can be far off.", "It would be 32% higher without four-phonon scattering, the same with one isotope of each element, and the same by relaxation times, which treat every collision as resisting the flow. Tunnelling between modes gives 60% of it, or 0.68 W/(m K), which is left out of the shares of the heat above. Our own correction for the longest sound waves, which phono3py's mesh samples poorly, gives 6% of the conductivity. In grains of 100 nm, whose walls scatter every phonon, it is 1.10 W/(m K), or 96% as much. That includes 0.68 W/(m K) of tunnelling, which was calculated again with the walls' scattering added to the modes' widths. Of the heat in those grains, tunnelling aside, half is carried below 61 cm⁻¹ and nine tenths below 321, and the lowest three branches carry 52%. With tunnelling, the conductivity within such a grain is 1.08 W/(m K) along a, 1.13 along b and 1.08 along c. Tunnelling isn't calculated again for the mean values without four-phonon scattering and with one isotope of each element, but is held at 0.68 W/(m K).", "By the fitted force constants, the lowest optical mode at Γ is 61 cm⁻¹, with 61% of its kinetic energy on F (34% on F1 and 24% on F2), 23% on Na (18% on Na2) and 16% on Fe; and the lowest mode of the waves that double the cell, at q = (1/2, 0, 0), is 40 cm⁻¹, with 73% of its kinetic energy on F (48% on F1 and 13% on F2) and 27% on Na (23% on Na2). Under 40 cm⁻¹ the fit can be off by tens of cm⁻¹, and can hide a weak instability. A mode can be low because its atoms are heavy, so these shares needn't show which atom is held most loosely.", "At 300 K its phonons are strongly damped. Heat then also shifts their frequencies, which is left out, and can change the value by a third or more.", "A separate calculation of its harmonic spectrum, by frozen waves, found no imaginary mode at its own wavevectors.", "The remaining notes are on the crystal's structure and ground state.", "The crystal's relaxation began in space group P2_1 with 20 atoms in the primitive cell, and ended within 0.03 Å of the higher symmetry of space group P2_1/c.", "The magnetic order is undecided, since the lowest states are too close to rank with confidence."]}, "run_times": {"this_property": ["Drawing of randomly displaced supercells: 3 s on 4 vCPUs (AMD EPYC).", "r²SCAN+U single point, 74 runs (spin-polarised): from 11 s (80 atoms, 4 k-points) to 44 s (100 atoms, 6 k-points) on 16 vCPUs, summing to 25 min.", "PBEsol+U single point (20 atoms, 36 k-points, spin-polarised): 27 s on 4 vCPUs (AMD EPYC).", "PBEsol+U single point (20 atoms, 150 k-points, spin-polarised): 18 s on 16 vCPUs (AMD EPYC).", "PBEsol+U relaxation (20 atoms, 36 k-points, spin-polarised, 7 steps): 25 s on 16 vCPUs (AMD EPYC).", "PBEsol+U single point with band energies, 2 runs (20 atoms, 150 k-points, spin-polarised): 26 s (bands at 46 k-points) and 34 s (bands at 143 k-points) on 16 vCPUs (AMD EPYC).", "PBEsol+U DFPT permittivity and Born charges with their ground state (20 atoms, 36 k-points, further k-points of its own for the field's response, spin-polarised): 40 s on 16 vCPUs (AMD EPYC).", "phono3py and FourPhonon, phonon Boltzmann transport with three-phonon scattering and randomly sampled four-phonon processes, after a fit of force constants to given forces (20 atoms, 315 three-phonon q-points): 7.9 min on 16 vCPUs (AMD EPYC).", "Together these used 9.4 vCPU-hours."]}}